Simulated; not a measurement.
{"formula": "GdYO2Se", "space_group": "P3m1", "property": "effective masses", "method": {"name": "r²SCAN without spin–orbit coupling or phonons, as the bare bands' conductivity masses, averaged over each edge's carriers at 300 K", "program": "The DFT code and BoltzTraP2 26.3.1", "known_error": "We have no test on magnets, whose masses depend strongly on the functional."}, "notes": ["A carrier's mass is the harmonic mean over directions.", "The distance to the next band is the least at one k-point, among the states within 0.1 eV of the edge.", "Spin–orbit coupling on its heavy atoms can change the masses markedly.", "The moments are held in their order, which a real crystal may have lost at 300 K. Another order, even of nearly the same energy, can halve or double a heavy mass.", "The remaining notes are on the crystal's structure and ground state.", "The gap in r²SCAN is typically 20 to 30% too narrow, by our tests.", "r²SCAN can choose the wrong magnetic order, or give one to a crystal that really has none."], "structure": {"cell": {"a": 3.862, "c": 6.839}, "sites": [["Gd", "1a", 0, 0, 0], ["Y", "1b", "1/3", "2/3", 0.4189], ["O", "1a", 0, 0, 0.3373], ["O", "1b", "1/3", "2/3", 0.087], ["Se", "1c", "2/3", "1/3", 0.707]], "relaxed_in": "r²SCAN", "starting_structure": "a calculated one from the Open Quantum Materials Database"}, "values": {"electron_mass_mₑ": 0.86, "electron_masses_by_direction_mₑ": {"in the ab plane": 0.82, "along c": 0.96}, "electron_density_of_states_mass_mₑ": 1.5, "effective_density_of_conduction_states_at_300_K_per_cm3": 4.4e+19, "distance_to_the_next_conduction_band_of_its_spin_eV": 0.37, "hole_mass_mₑ": 0.85, "hole_masses_by_direction_mₑ": {"in the ab plane": 0.6, "along c": 4.7}, "hole_density_of_states_mass_mₑ": 2.1, "effective_density_of_valence_states_at_300_K_per_cm3": 7.8e+19, "distance_to_the_next_valence_band_of_its_spin_eV": 0.0}, "ground_state": {"method": "r²SCAN", "program": "dft", "energy_above_hull_meV_per_atom": 2, "magnetic_order": "antiferromagnetic"}, "notes_on_the_results": {"notes": ["Two bands of one spin meet at the valence top, to within 5 meV.", "The magnetic cell is twice as large as the crystal's primitive cell. That folds the bands, so the next band can be the same one, brought from another wavevector."]}, "run_times": {"this_property": ["r²SCAN single point with band energies, 5 runs (10 atoms, 288 k-points, spin-polarised): from 18 s (bands at 90 k-points) to 28 s (bands at 320 k-points) on 16 vCPUs (AMD EPYC), summing to 2.1 min.", "BoltzTraP2, band interpolation and Boltzmann transport (10 atoms, 8 bands, 590 irreducible k-points): 6 s on 4 vCPUs (Intel Xeon).", "Together these used 35 vCPU-minutes."]}}